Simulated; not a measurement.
{"formula": "NaMg3Al6Si6O18(BO3)3(OH)4", "space_group": "R3m", "property": "electric field gradients and quadrupole couplings", "method": {"name": "r²SCAN", "program": "dft", "known_error": "In our tests on 74 crystals, 83 quadrupole couplings of various elements lay typically 10% from the measured ones, and within 25% four times in five, though small ones can be far off."}, "notes": ["The gradients are for atoms at rest. Vzz is the tensor's principal value of largest size. A coupling is the size of eQVzz/h, for the isotope's tabulated quadrupole moment Q (Stone, IAEA, INDC(NDS)-0833, 2021). A site's number counts its element's sites in the structure's order.", "Our tests had no ²H. Where water or a CH₃, NH₃ or NH₄ group turns, a measured coupling is an average, and can be far smaller.", "The remaining notes are on the crystal's structure and ground state.", "The gap in r²SCAN is typically 20 to 30% too narrow, by our tests."], "caution": "Some of these results are doubtful; see the notes after them.", "structure": {"cell": {"a": 15.968, "c": 7.185}, "sites": [["Na", "3a", 0, 0, 0.0007], ["Mg", "9b", 0.0632, 0.9368, 0.6303], ["Al", "18c", 0.0352, 0.405, 0.3109], ["H", "3a", 0, 0, 0.3476], ["H", "9b", 0.1346, 0.8654, 0.8797], ["Si", "18c", 0.0018, 0.1923, 0.259], ["B", "9b", 0.2233, 0.7767, 0.47], ["O", "3a", 0, 0, 0.4801], ["O", "9b", 0.0925, 0.9075, 0.1688], ["O", "9b", 0.1351, 0.8649, 0.7453], ["O", "9b", 0.2405, 0.7595, 0.8562], ["O", "9b", 0.2716, 0.7284, 0.4459], ["O", "18c", 0.0093, 0.1984, 0.4809], ["O", "18c", 0.0483, 0.3811, 0.8422], ["O", "18c", 0.1228, 0.3952, 0.4809]], "relaxed_in": "r²SCAN", "starting_structure": "a calculated one from the Materials Cloud three-dimensional crystals database, as copied in the data set Massive Atomic Diversity"}, "values": {"sites": {"Na": {"Vzz_1e21_V_per_m2": 0.38, "asymmetry": 0.0, "isotope": "23Na", "quadrupole_coupling_size_MHz": 0.965, "highest_NQR_line_MHz": 0.483}, "Mg": {"Vzz_1e21_V_per_m2": 1.25, "asymmetry": 0.15, "isotope": "25Mg", "quadrupole_coupling_size_MHz": 6.0, "highest_NQR_line_MHz": 1.79}, "Al": {"Vzz_1e21_V_per_m2": 1.62, "asymmetry": 0.56, "Vzz_axis": "towards a neighbouring O", "isotope": "27Al", "quadrupole_coupling_size_MHz": 5.75, "highest_NQR_line_MHz": 1.64}, "H1": {"Vzz_1e21_V_per_m2": 5.02, "asymmetry": 0.0, "isotope": "2H", "quadrupole_coupling_size_MHz": 0.347, "highest_NQR_line_MHz": 0.26}, "H2": {"Vzz_1e21_V_per_m2": 4.22, "asymmetry": 0.05, "isotope": "2H", "quadrupole_coupling_size_MHz": 0.291, "highest_NQR_line_MHz": 0.222}, "Si": {"Vzz_1e21_V_per_m2": 1.6, "asymmetry": 0.87}, "B": {"Vzz_1e21_V_per_m2": 2.84, "asymmetry": 0.29, "isotope": "11B", "quadrupole_coupling_size_MHz": 2.79, "highest_NQR_line_MHz": 1.41}, "O1": {"Vzz_1e21_V_per_m2": 14.6, "asymmetry": 0.0, "isotope": "17O", "quadrupole_coupling_size_MHz": 9.04, "highest_NQR_line_MHz": 2.71}, "O2": {"Vzz_1e21_V_per_m2": 7.66, "asymmetry": 0.3, "isotope": "17O", "quadrupole_coupling_size_MHz": 4.74, "highest_NQR_line_MHz": 1.4}, "O3": {"Vzz_1e21_V_per_m2": 11.7, "asymmetry": 0.56, "isotope": "17O", "quadrupole_coupling_size_MHz": 7.24, "highest_NQR_line_MHz": 2.06}, "O4": {"Vzz_1e21_V_per_m2": 8.67, "asymmetry": 0.12, "isotope": "17O", "quadrupole_coupling_size_MHz": 5.37, "highest_NQR_line_MHz": 1.61}, "O5": {"Vzz_1e21_V_per_m2": 5.49, "asymmetry": 0.76, "isotope": "17O", "quadrupole_coupling_size_MHz": 3.4, "highest_NQR_line_MHz": 0.936}, "O6": {"Vzz_1e21_V_per_m2": 6.29, "asymmetry": 0.55, "isotope": "17O", "quadrupole_coupling_size_MHz": 3.89, "highest_NQR_line_MHz": 1.11}, "O7": {"Vzz_1e21_V_per_m2": -6.25, "asymmetry": 0.76, "isotope": "17O", "quadrupole_coupling_size_MHz": 3.87, "highest_NQR_line_MHz": 1.06}, "O8": {"Vzz_1e21_V_per_m2": -7.73, "asymmetry": 0.68, "isotope": "17O", "quadrupole_coupling_size_MHz": 4.79, "highest_NQR_line_MHz": 1.34}}}, "ground_state": {"method": "r²SCAN", "program": "dft", "energy_above_hull_meV_per_atom": 0, "magnetic_order": "none"}, "notes_on_the_results": {"notes": ["By Löwdin's projections, Al's p orbital along the axis of Vzz holds 0.40 electrons, and the two across it 0.41 each on average. These counts move charge from anions to cations, so they compare only between sites with like neighbours, and to about 0.03 electron. In our tests an imbalance of under 0.2 electron followed the gradient poorly.", "Where the asymmetry is near 1, Vzz's sign and axis say little."]}, "run_times": {"this_property": ["r²SCAN single point with electric field gradients (54 atoms, 112 k-points): 21 s on 16 vCPUs (AMD EPYC).", "r²SCAN single point (54 atoms, 112 k-points): 32 s on 16 vCPUs (AMD EPYC).", "Together these used 14 vCPU-minutes."]}}